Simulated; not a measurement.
{"formula": "BaSr3Zr4O12", "space_group": "Pm", "property": "surface energy and band edges", "of": {"face": "(0 0 1)", "terminations": ["2 O, with SrO at 1.17 Å beneath it as cut", "2 O, with Sr at 1.17 Å and Zr2O2 at 1.32 Å beneath it as cut"]}, "method": {"name": "r²SCAN on a slab", "program": "dft"}, "notes": ["The cut breaks 12.4 Sr–O (2.66 to 2.85 Å), 8.3 Zr–O (2.11 Å) and 2.1 Ba–O (3.01 Å) bonds per nm², besides 6.2 Sr–O (3.24 to 3.25 Å) contacts, for the two new faces together.", "The slab's two sides differ, so its energy and stress are their means, and any pair of numbers is in the order of the terminations.", "The slab is bare and stoichiometric. A learned potential (PET-OMat) chose its cut.", "The remaining notes are on the crystal's structure and ground state.", "The gap in r²SCAN is typically 20 to 30% too narrow, by our tests."], "caution": "Some of these results are doubtful; see the notes after them.", "values": {"mean_surface_energy_J_per_m2": null, "ionisation_energy_eV": null, "electron_affinity_eV": null}, "structure": {"cell": {"a": 5.845, "b": 8.259, "c": 5.862, "beta": 90.18}, "sites": [["Ba", "1a", 0.0002, 0, 0.0014], ["Sr", "1a", 0.4896, 0, 0.4873], ["Sr", "1b", 0.4981, 0.5, 0.5337], ["Sr", "1b", 0.9905, 0.5, 0.0411], ["Zr", "2c", 0.4952, 0.2531, 0.0117], ["Zr", "2c", 0.9963, 0.2524, 0.5154], ["O", "1a", 0.5437, 0, 0.0366], ["O", "1a", 0.9279, 0, 0.5099], ["O", "1b", 0.064, 0.5, 0.5087], ["O", "1b", 0.4231, 0.5, 0.9853], ["O", "2c", 0.2226, 0.2294, 0.2386], ["O", "2c", 0.2803, 0.2126, 0.7285], ["O", "2c", 0.7212, 0.2909, 0.2878], ["O", "2c", 0.7764, 0.2862, 0.7926]], "relaxed_in": "r²SCAN", "starting_structure": "a calculated one from the Materials Project", "slab": {"atoms": 60, "thickness_A": 17.6, "surface_cell": {"a": 5.84, "b": 8.26, "gamma": 90.0}}}, "ground_state": {"method": "r²SCAN", "program": "dft", "energy_above_hull_meV_per_atom": 9, "magnetic_order": "none"}, "notes_on_the_results": {"notes": ["As cut, the slab has an electric field inside, from a polar cut or from charge that passes between its sides, and it wasn't relaxed. Another termination of this face needn't have one. Such a field tilts a slab's levels, and makes its energy depend on its thickness. So its figures are unreliable, and none is given as a value."], "on_the_method": {"known_error": "None applies, since it gives no value."}}, "run_times": {"this_property": ["The learned potential PET-OMat, first guess at the structure, which DFT may not use (20 atoms): 9 s on 4 vCPUs (Intel Xeon).", "The learned potential PET-OMat, screening and relaxations of candidate slabs, 5 runs (at most 128 atoms): from 1.9 min (1 face) to 11 min (13 faces) on 16 vCPUs, summing to 20 min.", "r²SCAN single point, 4 runs (16 k-points, cell with vacuum): from 26 s (40 atoms) to 44 s (60 atoms) on 16 vCPUs (AMD EPYC), summing to 2.4 min.", "r²SCAN single point, 9 runs: from 15 s (20 atoms, 54 k-points) to 8.2 min (100 atoms, 9 k-points, cell with vacuum) on 4 vCPUs, summing to 19 min.", "r²SCAN relaxation in a fixed cell (40 atoms, 9 k-points, cell with vacuum, 6 steps): 68 s on 4 vCPUs (AMD EPYC 9R45).", "r²SCAN relaxation in a fixed cell, 2 runs (9 k-points, cell with vacuum): 35 s (60 atoms, 8 steps) and 46 s (40 atoms, 10 steps) on 16 vCPUs (AMD EPYC).", "r²SCAN single point with band energies, 2 runs (60 atoms, 16 k-points, bands at 38 k-points, cell with vacuum): 95 s to 1.8 min each on 16 vCPUs.", "r²SCAN single point with band energies (20 atoms, 24 k-points, bands at 1 k-point): 11 s on 4 vCPUs (AMD EPYC).", "HSE06 single point with band energies (20 atoms, 24 k-points, bands at 2 k-points): 47 s on 16 vCPUs (Intel Xeon).", "r²SCAN single point, 7 runs (cell with vacuum): from 18 s (40 atoms, 9 k-points) to 36 s (60 atoms, 12 k-points) on 16 vCPUs, summing to 3.2 min.", "r²SCAN single point (20 atoms, 60 k-points): 20 s on 4 vCPUs (AMD EPYC).", "HSE06 single point, 2 runs (40 atoms, 9 k-points, cell with vacuum): 52 to 56 s each on 16 vCPUs.", "r²SCAN relaxation in a fixed cell (60 atoms, 9 k-points, cell with vacuum, 8 steps): 53 s on 16 vCPUs (AMD EPYC).", "r²SCAN single point with band energies (20 atoms, 24 k-points, bands at 1 k-point): 10 s on 4 vCPUs (Intel Xeon 6975P-C).", "Together these used 10 vCPU-hours.", "These runs were for 10 cuts of its faces together."]}}